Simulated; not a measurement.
{"formula": "MgPt9Al2", "space_group": "P4/mmm", "property": "electric field gradients and quadrupole couplings", "method": {"name": "r²SCAN", "program": "dft", "known_error": "These runs use's own PAW data, which differ from the ground state's."}, "notes": ["The gradients are for atoms at rest. Vzz is the tensor's principal value of largest size. A coupling is the size of eQVzz/h, for the isotope's tabulated quadrupole moment Q (Stone, IAEA, INDC(NDS)-0833, 2021). A site's number counts its element's sites in the structure's order.", "Spin–orbit coupling is left out, which can move the gradients at and beside Pt. In our tests it moved some heavy elements' by next to nothing, and Bi's in Bi₂Se₃ by over half."], "caution": "Some of these results are doubtful; see the notes after them.", "structure": {"cell": {"a": 3.905, "c": 11.694}, "sites": [["Mg", "1a", 0, 0, 0], ["Pt", "1c", 0.5, 0.5, 0], ["Pt", "2e", 0, 0.5, 0.5], ["Pt", "2h", 0.5, 0.5, 0.3354], ["Pt", "4i", 0, 0.5, 0.1708], ["Al", "2g", 0, 0, 0.3329]], "relaxed_in": "r²SCAN", "starting_structure": "a calculated one from the Alexandria database"}, "values": {"sites": {"Mg": {"Vzz_1e21_V_per_m2": 0.19, "asymmetry": 0.0, "isotope": "25Mg", "quadrupole_coupling_size_MHz": 0.919, "highest_NQR_line_MHz": 0.276}, "Pt1": {"Vzz_1e21_V_per_m2": -9.39, "asymmetry": 0.0, "Vzz_axis": "along c"}, "Pt2": {"Vzz_1e21_V_per_m2": -11.1, "asymmetry": 0.01, "Vzz_axis": "at right angles to c"}, "Pt3": {"Vzz_1e21_V_per_m2": -9.59, "asymmetry": 0.0, "Vzz_axis": "along c"}, "Pt4": {"Vzz_1e21_V_per_m2": -9.01, "asymmetry": 0.05, "Vzz_axis": "at right angles to c"}, "Al": {"Vzz_1e21_V_per_m2": -0.11, "asymmetry": 0.0, "isotope": "27Al", "quadrupole_coupling_size_MHz": 0.384, "highest_NQR_line_MHz": 0.115}}}, "ground_state": {"method": "r²SCAN", "program": "dft", "energy_above_hull_meV_per_atom": 12, "magnetic_order": "none"}, "notes_on_the_results": {"notes": ["By Löwdin's projections in the DFT code, Pt1's d orbitals hold 9.09 electrons, and dxy + dx²−y² − (dxz + dyz)/2 − dz² is +0.16, with z along the axis of Vzz; Pt2's d orbitals hold 8.95 electrons, and dxy + dx²−y² − (dxz + dyz)/2 − dz² is +0.06, with z along the axis of Vzz; Pt3's d orbitals hold 8.96 electrons, and dxy + dx²−y² − (dxz + dyz)/2 − dz² is +0.05, with z along the axis of Vzz. These counts move charge from anions to cations, so they compare only between sites with like neighbours, and to about 0.03 electron. A positive imbalance makes Vzz more positive, but uneven p orbitals, which aren't counted, often outweigh it.", "The gradient at Pt1, Pt2, Pt3 and Pt4 is what is left of large parts that cancel.", "At Mg and Al, a coarser mesh of k-points may change the gradient by up to a quarter, or by 0.04 × 10²¹ V/m² where it is small.", "We haven't compared a gradient at Pt1, Pt2, Pt3 and Pt4 with measurement, so the known error doesn't cover it."]}, "run_times": {"this_property": ["r²SCAN single point with electric field gradients (12 atoms, 1,024 k-points): 53 s on 4 vCPUs (Intel Xeon).", "r²SCAN single point with electric field gradients on a coarser k-mesh as a check (12 atoms, 486 k-points): 15 s on 4 vCPUs (Intel Xeon).", "r²SCAN single point (12 atoms, 486 k-points): 32 s on 4 vCPUs (AMD EPYC).", "Together these used 6.7 vCPU-minutes."]}}